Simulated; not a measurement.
{"formula": "Y2Hf2N3", "space_group": "C2/m", "property": "electric field gradients and quadrupole couplings", "method": {"name": "r²SCAN", "program": "dft", "known_error": "In our tests on 74 crystals, 83 quadrupole couplings of various elements lay typically 10% from the measured ones, and within 25% four times in five, though small ones can be far off."}, "notes": ["The gradients are for atoms at rest. Vzz is the tensor's principal value of largest size. A coupling is the size of eQVzz/h, for the isotope's tabulated quadrupole moment Q (Stone, IAEA, INDC(NDS)-0833, 2021). A site's number counts its element's sites in the structure's order.", "Spin–orbit coupling is left out, which can move the gradients at and beside Hf. In our tests it moved some heavy elements' by next to nothing, and Bi's in Bi₂Se₃ by over half."], "caution": "Some of these results are doubtful; see the notes after them.", "structure": {"cell": {"a": 11.476, "b": 3.37, "c": 5.707, "beta": 106.08}, "sites": [["Y", "4i", 0.3819, 0, 0.1521], ["Hf", "4i", 0.1407, 0, 0.348], ["N", "2a", 0, 0, 0], ["N", "4i", 0.2521, 0, 0.7378]], "relaxed_in": "r²SCAN", "starting_structure": "a calculated one from the Alexandria database"}, "values": {"sites": {"Y": {"Vzz_1e21_V_per_m2": -1.58, "asymmetry": 0.48}, "Hf": {"Vzz_1e21_V_per_m2": -20.9, "asymmetry": 0.6, "isotope": "177Hf", "quadrupole_coupling_size_MHz": 1706, "highest_NQR_line_MHz": 352}, "N1": {"Vzz_1e21_V_per_m2": -1.67, "asymmetry": 0.27, "Vzz_axis": "towards a neighbouring Hf", "isotope": "14N", "quadrupole_coupling_size_MHz": 0.825, "highest_NQR_line_MHz": 0.674}, "N2": {"Vzz_1e21_V_per_m2": -0.7, "asymmetry": 0.73, "Vzz_axis": "along its bonds to Hf and Y", "isotope": "14N", "quadrupole_coupling_size_MHz": 0.348, "highest_NQR_line_MHz": 0.324}}}, "ground_state": {"method": "r²SCAN", "program": "dft", "energy_above_hull_meV_per_atom": 45, "magnetic_order": "none"}, "notes_on_the_results": {"notes": ["By Löwdin's projections, N1's p orbital along the axis of Vzz holds 1.45 electrons, and the two across it 1.39 each on average; N2's p orbital along the axis of Vzz holds 1.42 electrons, and the two across it 1.39 each on average. These counts move charge from anions to cations, so they compare only between sites with like neighbours, and to about 0.03 electron. In our tests an imbalance of under 0.2 electron followed the gradient poorly.", "At Y and Hf, a coarser mesh of k-points may change the gradient by up to a quarter, or by 0.04 × 10²¹ V/m² where it is small."]}, "run_times": {"this_property": ["r²SCAN single point with electric field gradients, 2 runs (7 atoms): 12 s (1,760 k-points) and 29 s (3,960 k-points) on 16 vCPUs (AMD EPYC).", "r²SCAN single point (7 atoms, 972 k-points): 12 s on 16 vCPUs (AMD EPYC).", "Together these used 14 vCPU-minutes."]}}